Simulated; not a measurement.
{"formula": "Hf3Co6Ga2", "space_group": "Im-3m", "property": "relaxed structure and formation energy", "method": {"name": "r²SCAN", "program": "dft", "known_error": "On magnetic metals in our tests, it missed measured formation enthalpies by 0.08 eV per atom and volumes by 2% on average. Its competing phases and elements may have used any of our builds. Put on one zero, their energies agreed within 0.13 meV per atom in nine of ten, but about one magnetic run in fifty ended in another state."}, "notes": ["A learned potential took the relaxation's first steps, and DFT finished it. No distortion of lower symmetry was looked for, except any that an order of spins or orbitals brings, so the crystal may be unstable against one.", "The values with spin–orbit coupling rest on a further run, with no atom moved and the spins started along c. All the others leave it out.", "The hull is built from a list of measured and predicted phases of these elements, in the same method. Most of those were relaxed by a learned potential and then loosely by DFT, which in a few left the potential's cell as it was.", "In our tests the cohesive energies of 22 transition metals missed by 0.4 eV per atom on average, and a compound carries its elements' errors in proportion.", "The states at the Fermi level are averaged over about 0.1 eV.", "The formation energy is relative to hcp Hf, ferromagnetic fcc Co (lower in r²SCAN than its usual form) and α-Ga.", "Our list of phases has no other structure of this formula, so none was compared.", "r²SCAN puts the magnetic metals Cr, Fe and Co too low in energy beside many of their compounds, so one that has been made can seem unstable, most of all where that element is among its competing phases. In our tests, the formation energies of CoSb, Co₂P, Zr₂Co, HfCo₂, FeGe, FeSi and Cr₃Si lay about 0.1 to 0.2 eV per atom above measured ones, but those of Pt's alloys with Cr or Fe (CrPt₃, FePt, FePt₃ and Fe₃Pt) lay about as far below.", "r²SCAN can give a metal moments that are too large, or that the real one lacks, and can choose the wrong order."], "values": {"formation_energy_eV_per_atom": -0.318, "energy_above_hull_meV_per_atom": 95, "cohesive_energy_eV_per_atom": 5.15, "band_gap_eV": 0.0, "states_at_fermi_level_per_eV_per_atom": 1.1, "unenhanced_sommerfeld_coefficient_mJ_per_K2_per_mol_of_atoms": 2.59, "density_g_per_cm3": 11.07, "volume_Å3_per_atom": 14.03, "magnetic_order": "ferromagnetic", "kind_of_order_is_decided_in_this_method": true, "net_moment_μB_per_formula_unit": 6.04, "formation_energy_with_spin_orbit_eV_per_atom": -0.321, "band_gap_with_spin_orbit_eV": 0.0, "states_at_fermi_level_with_spin_orbit_per_eV_per_atom": 1.1, "dimensions_of_bonding": 3, "is_polar": false, "nearest_neighbours_Å": {"Co–Ga": 2.4, "Hf–Co": 2.64}, "neighbours": {"Hf": "8 Co (4 at 2.64 and 4 at 2.96 Å), 4 Ga at 3.02 Å and 4 Hf at 3.42 Å", "Co": "2 Ga at 2.40 Å, 6 Co (4 at 2.47 and 2 at 2.68 Å) and 4 Hf (2 at 2.64 and 2 at 2.96 Å)", "Ga": "6 Co at 2.40 Å and 6 Hf at 3.02 Å [icosahedron]"}, "lowest_mixture_of_other_formulas": [{"formula": "Co2HfGa", "space_group": "Fm-3m", "share_of_atoms": 0.727, "formation_energy_eV_per_atom": -0.457, "structure_is_from": "the Materials Project"}, {"formula": "Hf6Co23", "space_group": "Fm-3m", "share_of_atoms": 0.155, "formation_energy_eV_per_atom": -0.211, "structure_is_from": "the Materials Project"}, {"formula": "HfCo", "space_group": "Pm-3m", "share_of_atoms": 0.118, "formation_energy_eV_per_atom": -0.412, "structure_is_from": "the Materials Project"}], "energy_above_that_mixture_meV_per_atom": 95}, "structure": {"cell": {"a": 8.514}, "sites": [["Hf", "12e", 0.2838, 0, 0], ["Co", "24h", 0, 0.3429, 0.3429], ["Ga", "8c", 0.25, 0.25, 0.25]], "relaxed_in": "r²SCAN", "before_relaxation": {"source": "a calculated one from the Alexandria database", "space_group": "Im-3m", "cell": {"a": 8.519}, "sites": [["Hf", "12e", 0.2868, 0, 0], ["Co", "24h", 0, 0.3487, 0.3487], ["Ga", "8c", 0.25, 0.25, 0.25]]}}, "notes_on_the_results": {"notes": ["The relaxed crystal is itself among the listed phases, one from Alexandria."]}, "run_times": {"relaxation_and_ground_state": ["The learned potential PET-OMat, first guess at the structure, which DFT may not use (22 atoms): 9 s on 4 vCPUs (Intel Xeon).", "r²SCAN single point, 6 runs (22 atoms): from 15 s (5×5×5 k-mesh, light settings) to 52 s (128 k-points, spin-polarised, light settings) on 4 vCPUs (Intel Xeon), summing to 3.4 min.", "r²SCAN single point, 12 runs (spin-polarised): from 8 s (22 atoms, 5×5×5 k-mesh, light settings) to 3.5 min (88 atoms, 72 k-points) on 16 vCPUs, summing to 9.7 min.", "r²SCAN relaxation, 4 runs: from 15 s (22 atoms, 5×5×5 k-mesh, 6 steps) to 2.2 min (88 atoms, 30 k-points, spin-polarised, 7 steps) on 16 vCPUs, summing to 3.4 min.", "r²SCAN single point with band energies (22 atoms, 7×7×7 k-mesh, bands at 47 k-points, spin-polarised): 38 s on 16 vCPUs (Intel Xeon).", "r²SCAN single point with density of states (22 atoms, 4×4×4 k-mesh, 8×8×8 k-mesh for the density of states, spin-polarised): 12 s on 16 vCPUs (AMD EPYC).", "r²SCAN+SOC single point with density of states (22 atoms, 4×4×4 k-mesh, 8×8×8 k-mesh for the density of states): 3.6 min on 16 vCPUs (Intel Xeon).", "Together these used 4.9 vCPU-hours."]}}